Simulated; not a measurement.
{"formula": "Ag5PaS5", "space_group": "C2/m", "property": "Bader charges", "method": {"name": "r²SCAN, with Bader's analysis of the density", "program": "our DFT code", "known_error": "In our tests on over 100 crystals, our DFT code's and VASP's mean charges of an element differed by 0.01 e in the median, and by about 0.3 e at most, in perchlorates, where our DFT code's match a calculation with all the electrons."}, "notes": ["Sites are numbered by element in the order of the structure's list, and are given only where an element's atoms differ by 0.05 e or more.", "A Bader charge is not an oxidation state: in a salt it's usually smaller, and in an alloy it also counts how the atoms share the space.", "Our own script averages the atoms' charges, and gives any maximum of the density on a bond between two like atoms of a non-metal or metalloid to those atoms.", "The values leave out spin–orbit coupling.", "The remaining notes are on the crystal's structure and ground state.", "Few compounds of Pa have been made, so a missing competing phase is likelier than usual.", "r²SCAN puts Cu's and Ag's filled d levels too high, so such a compound's gap is typically 0.6 to 1.1 eV too narrow, and can close.", "With spin–orbit coupling a gap in r²SCAN is usually too narrow, so it needn't be nearer the real one than the gap without."], "caution": "The crystal's structure or ground state is in some doubt; see the notes after the results.", "structure": {"cell": {"a": 12.259, "b": 5.406, "c": 8.491, "beta": 126.87}, "sites": [["Ag", "2b", 0, 0.5, 0], ["Ag", "4i", 0.2471, 0, 0.1541], ["Ag", "4i", 0.3221, 0, 0.5836], ["Pa", "2c", 0, 0, 0.5], ["S", "2d", 0, 0.5, 0.5], ["S", "4i", 0.0769, 0, 0.273], ["S", "4i", 0.2553, 0, 0.843]], "relaxed_in": "r²SCAN", "starting_structure": "a calculated one from the Alexandria database"}, "values": {"mean_charges_e": {"Ag": 0.44, "Pa": 2.31, "S": -0.91}, "charges_of_unlike_sites_e": {"Ag1": 0.43, "Ag2": 0.5, "Ag3": 0.4, "S1": -1.0, "S2": -0.89, "S3": -0.88}, "mean_basin_volumes_Å3": {"Ag": 18.6, "Pa": 18.5, "S": 22.7}}, "ground_state": {"method": "r²SCAN", "program": "our DFT code", "energy_above_hull_meV_per_atom": 20, "magnetic_order": "none"}, "notes_on_the_results": {"notes": ["The remaining notes are on the crystal's structure and ground state.", "The crystal's relaxation moved far from the starting structure."]}, "run_times": {"this_property": ["Our DFT code, r²SCAN single point with Bader charges (11 atoms, 180 k-points): 39 s on 4 vCPUs (Intel Xeon)."]}}